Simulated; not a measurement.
{"formula": "CsRbBr2", "space_group": "P4/mmm", "property": "effective masses", "method": {"name": "r²SCAN+rVV10 without spin–orbit coupling or phonons, as the bare bands' conductivity masses, averaged over each edge's carriers at 300 K", "program": "The DFT code and BoltzTraP2 26.3.1", "known_error": "In our tests against HSE06 with spin–orbit coupling, r²SCAN's mean masses were 8% off for the electrons of 12 semiconductors and 13% off for the holes of nine, which were mostly too light."}, "notes": ["A carrier's mass is the harmonic mean over directions.", "The distance to the next band is the least at one k-point, among the states within 0.1 eV of the edge.", "Spin–orbit coupling splits a degenerate valence top, and can make the holes' density-of-states mass lighter.", "The remaining notes are on the crystal's structure and ground state.", "The gap of a halide in r²SCAN+rVV10 is typically 25 to 35% too narrow, by our tests."], "caution": "The crystal's structure or ground state is in some doubt; see the notes after the results.", "structure": {"cell": {"a": 4.991, "c": 7.059}, "sites": [["Cs", "1a", 0, 0, 0], ["Rb", "1d", 0.5, 0.5, 0.5], ["Br", "1b", 0, 0, 0.5], ["Br", "1c", 0.5, 0.5, 0]], "relaxed_in": "r²SCAN+rVV10", "starting_structure": "a calculated one from the Open Quantum Materials Database"}, "values": {"electron_mass_mₑ": 0.39, "electron_density_of_states_mass_mₑ": 0.39, "effective_density_of_conduction_states_at_300_K_per_cm3": 6e+18, "conduction_bottom_at": "Γ", "distance_to_the_next_conduction_band_eV": 0.74, "hole_mass_mₑ": 2.2, "hole_masses_by_direction_mₑ": {"in the ab plane": 2.0, "along c": 3.0}, "hole_density_of_states_mass_mₑ": 15, "effective_density_of_valence_states_at_300_K_per_cm3": 1.5e+21, "valence_top_at": "Γ", "distance_to_the_next_valence_band_eV": 0.0}, "ground_state": {"method": "r²SCAN+rVV10", "program": "dft", "energy_above_hull_meV_per_atom": 36, "magnetic_order": "none"}, "notes_on_the_results": {"notes": ["Two bands meet at the valence top, to within 5 meV.", "The remaining notes are on the crystal's structure and ground state.", "Another structure of this formula, one from Alexandria in space group R-3m, lies 10 meV per atom below the crystal."]}, "run_times": {"this_property": ["r²SCAN+rVV10 single point with band energies, 4 runs (4 atoms, 64 k-points): from 4 s (bands at 1 k-point) to 12 s (bands at 214 k-points) on 4 vCPUs (Intel Xeon), summing to 30 s.", "r²SCAN+rVV10 single point with band energies, 3 runs (4 atoms, 64 k-points): from 5 s (bands at 252 k-points) to 8 s (bands at 320 k-points) on 16 vCPUs (Intel Xeon), summing to 20 s.", "BoltzTraP2, band interpolation and Boltzmann transport (4 atoms, 7 bands, 670 irreducible k-points): 18 s on 4 vCPUs (AMD EPYC).", "Together these used 8.5 vCPU-minutes."]}}